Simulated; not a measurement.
{"material": "amorphous SiO₂/largely crystalline HfO₂ with an oxide layer of 75% P and 25% Al", "family": "dipole layers between amorphous silica and largely crystalline hafnia", "design": {"dopant": "P", "codopant": "Al", "share": 25}, "added_cations_1e14_per_cm2": {"Al": 1.81, "P": 5.44}, "method": "Learned potentials made this structure. NEP89 quenched the two films, and PET-MAD relaxed them, and then, with every mass set to 25 u, melted the middle of the stack at 5000 K, held it at 3200 K for 4.5 ps, cooled it to 1400 K in 9 ps and then to 100 K, and relaxed it. r²SCAN at 500 eV (PAW, Γ point, dipole correction) then relaxed it for up to 12 steps, towards 0.12 eV/Å. Atoms tagged 0 stayed where the potentials put them, and those tagged 2 moved as one body. The undoped stacks' and crystalline oxides' values were calculated beforehand in the DFT code, with the same PAW files. A threshold shift is the vacuum step of a blank, which is the same stack with a layer of HfO₂, less this stack's. In trials with P alone, no chain of bonds joined the silica to the hafnia in 3 of 16 cells. The shift of such a cell is that of two separate faces with the oxide between them, and not of a bonded gate stack.", "check_against_measurements": "This method missed its check: for six elements, differences between mean shifts were 0.32 V off, where 0.25 was allowed and predicting no change gives 0.44. That supports a large change's direction, and not its size. The other quantities are unchecked. Measured with Al alone, in other stacks: +40 mV for each 10¹⁴/cm² (Suarez-Segovia et al., IEEE Electron Device Letters), and +0.12 V for 0.56 nm of its oxide (Zheng et al., IEEE Transactions on Electron Devices, 2022). No measured shift was compared for P.", "limits": "There is no silicon channel, gate metal or fixed charge, and the layer was put at the interface by hand. The potentials have no explicit long-range electrostatics. PET-MAD's energies favour large dipoles more than r²SCAN's do, so it probably exaggerates differences between layers. The slab's free faces can set its gap. The melt's height is fixed by an assumed volume for each oxide, which the added thickness mostly repeats.", "note": "This is one small glass. Its step scatters from glass to glass by 0.6 to 1.2 V, depending on the layer, so only the mean of many is a prediction. A state's shares are as the DFT code divides it among the atoms, and another division would give other shares.", "zero_of_the_shifts": "The blank only adds HfO₂ to HfO₂, which should shift nothing, yet its vacuum step lies 0.26 ± 0.05 V from that of the stack with no layer, for an unknown cause. So the zero of these shifts is unsure by about that much, and those from the blank were mostly more negative than the measured ones.", "threshold_shift_of_all_cells_V": {"mean": -0.291, "standard_error": 0.093, "cells": 126, "mean_from_the_stack_with_no_layer": -0.027}, "r2SCAN": {"vacuum_step_hafnia_less_silica_eV": -0.463, "slab_gap_eV": 4.051, "highest_filled_state_shares": {"Si": 0.0, "O": 0.94, "Hf": 0.06, "Al": 0.0, "P": 0.0}, "lowest_empty_state_shares": {"Si": 0.31, "O": 0.58, "Hf": 0.09, "Al": 0.01, "P": 0.02}, "threshold_shift_V": -1.016, "largest_force_left_eV_per_angstrom": 0.047, "dopants": {"Al": {"effective_coordination_number": 4.56, "oxygen_bond_angstrom": 1.826, "share_of_its_oxygens_on_Si": 0.2, "share_of_its_oxygens_on_Hf": 0.7}, "P": {"effective_coordination_number": 3.91, "oxygen_bond_angstrom": 1.537, "share_of_its_oxygens_on_Si": 0.22, "share_of_its_oxygens_on_Hf": 0.61}}, "Si_O_Si_bridges": 45, "oxygens_on_one_Si": 7, "O_O_bonds": 0}, "structure_from_the_learned_potentials": {"cell_angstrom": [10.5, 10.5, 30.0], "elements": "Si O Si O O O O O O Si O O Si O O O Si O O O Si O O O Si O O O O O Si O Si Si Si Si Si Si O O O O O Si Si O O O Si O O Si O Si Si O O Si O Si O O O O Si O O O O O Si O O Hf O O O O O O O O Hf Hf O Hf O O Hf O O O O O O O O O Hf Hf Hf Hf Hf Hf Hf O Hf O O O O O Hf Hf Hf Hf O O O Hf O O O Hf O O O Hf O O O O O Hf Hf O O O O Hf O Hf O O Al P P O O O O O P O O O P O O Al O O O P P O O O O O", "tags": "00101001100001000111111100000101000011100011011011010110011001000110111021122122111211212121211222121211122111121121221122221122221212211212122111111111111111111111111111", "positions_angstrom": [[4.132, 8.754, 6.0], [2.688, 8.373, 5.298], [0.12, 10.039, 12.317], [7.721, 10.191, 6.361], [9.12, 9.575, 11.85], [3.812, 10.216, 6.607], [1.936, 1.716, 6.118], [5.402, 1.358, 9.805], [4.244, 3.432, 10.652], [5.612, 3.394, 6.711], [0.353, 2.418, 8.208], [10.269, 0.332, 6.714], [8.254, 7.881, 8.535], [9.861, 3.0, 10.281], [8.756, 3.938, 7.97], [3.432, 5.638, 8.418], [9.342, 2.672, 8.801], [1.713, 3.183, 11.898], [2.048, 6.876, 12.792], [7.061, 3.166, 10.623], [4.312, 8.98, 10.226], [3.98, 4.539, 12.885], [9.208, 3.141, 12.527], [1.351, 6.639, 10.172], [0.407, 1.832, 6.669], [3.043, 1.366, 8.387], [9.001, 9.326, 8.518], [4.945, 4.82, 6.288], [0.233, 7.231, 5.619], [1.108, 8.973, 11.592], [9.237, 6.753, 6.058], [3.603, 7.6, 10.012], [8.638, 3.799, 6.343], [2.546, 6.866, 9.043], [3.883, 5.871, 6.863], [1.753, 7.31, 6.145], [1.004, 7.334, 11.638], [7.605, 3.104, 12.199], [4.762, 9.66, 8.825], [9.83, 2.774, 5.842], [2.514, 5.866, 5.968], [5.71, 3.415, 8.316], [1.903, 5.155, 14.86], [3.378, 3.169, 12.035], [7.04, 8.724, 6.142], [6.857, 4.486, 12.74], [3.415, 10.306, 10.663], [8.46, 1.379, 8.323], [5.624, 2.942, 9.861], [0.32, 1.049, 11.818], [4.424, 7.41, 6.888], [8.589, 8.053, 11.63], [5.634, 8.903, 5.337], [5.51, 4.412, 13.593], [0.075, 2.63, 11.692], [9.16, 6.843, 7.681], [8.917, 5.226, 5.63], [4.082, 0.571, 9.362], [8.061, 7.601, 10.14], [3.354, 1.25, 6.819], [6.888, 8.104, 7.663], [9.877, 7.081, 11.962], [7.098, 3.296, 6.046], [4.581, 2.198, 6.307], [8.854, 0.055, 7.473], [4.091, 1.9, 12.829], [6.842, 1.85, 12.906], [1.863, 7.658, 7.765], [7.276, 8.067, 12.715], [4.829, 7.812, 13.399], [5.461, 1.417, 13.718], [8.114, 7.74, 5.395], [9.117, 1.508, 24.648], [6.68, 1.697, 19.236], [8.021, 4.918, 21.074], [6.308, 1.505, 24.698], [9.118, 5.01, 24.646], [8.005, 8.363, 21.057], [1.378, 3.256, 22.886], [3.873, 8.506, 24.649], [5.902, 6.498, 20.096], [0.365, 3.079, 18.882], [3.386, 6.396, 14.19], [10.412, 10.255, 24.275], [8.077, 3.242, 18.896], [3.91, 3.052, 20.547], [3.868, 1.513, 24.644], [9.874, 0.287, 18.354], [7.745, 1.507, 23.175], [4.958, 1.252, 20.15], [3.909, 6.756, 22.689], [2.164, 10.202, 19.049], [9.124, 8.508, 24.649], [5.868, 0.406, 17.668], [3.656, 6.652, 18.549], [3.865, 5.01, 24.65], [6.307, 5.006, 24.699], [3.903, 3.263, 22.689], [7.066, 5.012, 19.367], [5.162, 6.757, 24.275], [6.908, 8.362, 19.276], [2.497, 5.008, 23.173], [9.466, 3.113, 20.494], [9.638, 6.825, 20.586], [4.048, 6.981, 20.554], [6.628, 3.257, 22.886], [10.415, 6.757, 24.27], [0.415, 9.945, 13.936], [7.402, 10.333, 19.563], [7.844, 1.716, 21.021], [0.363, 8.616, 17.673], [9.154, 3.256, 22.692], [1.492, 4.808, 19.268], [1.543, 1.639, 17.882], [7.745, 5.007, 23.175], [3.593, 10.28, 20.501], [9.157, 10.255, 22.691], [1.058, 5.007, 24.696], [8.333, 6.621, 19.075], [9.182, 10.401, 20.584], [1.058, 1.506, 24.702], [6.314, 8.508, 24.7], [6.631, 10.256, 22.883], [5.157, 3.257, 24.273], [5.678, 3.611, 19.829], [1.035, 6.826, 19.541], [6.633, 6.758, 22.888], [5.165, 10.255, 24.273], [1.381, 10.257, 22.887], [3.908, 10.254, 22.692], [10.402, 8.799, 20.431], [9.158, 6.758, 22.689], [5.568, 5.456, 17.376], [2.5, 8.508, 23.175], [2.494, 1.507, 23.176], [2.69, 1.518, 21.144], [2.999, 5.039, 20.847], [1.384, 6.759, 22.881], [10.384, 1.403, 20.833], [10.408, 3.256, 24.275], [8.336, 8.822, 17.797], [7.75, 8.507, 23.176], [1.065, 8.505, 24.698], [2.634, 8.455, 20.997], [5.18, 4.143, 16.17], [9.638, 9.505, 17.484], [4.672, 6.793, 17.382], [5.67, 2.677, 17.076], [5.664, 7.904, 17.61], [5.735, 10.173, 13.217], [5.021, 8.834, 20.152], [1.105, 0.515, 16.162], [10.456, 0.381, 15.162], [2.805, 3.156, 18.912], [3.529, 1.264, 17.116], [1.459, 5.304, 17.3], [5.835, 8.732, 12.734], [9.744, 1.559, 14.668], [5.188, 0.849, 15.27], [1.241, 8.61, 19.276], [9.461, 9.874, 15.951], [5.298, 5.489, 14.756], [5.508, 3.101, 14.544], [1.993, 4.384, 16.203], [4.996, 1.264, 16.776], [0.016, 4.896, 20.682], [5.572, 8.745, 11.197], [3.492, 4.14, 16.364], [3.82, 7.014, 16.112], [1.325, 3.029, 16.302]]}, "structure_after_r2SCAN": {"cell_angstrom": [10.5, 10.5, 30.0], "elements": "Si O Si O O O O O O Si O O Si O O O Si O O O Si O O O Si O O O O O Si O Si Si Si Si Si Si O O O O O Si Si O O O Si O O Si O Si Si O O Si O Si O O O O Si O O O O O Si O O Hf O O O O O O O O Hf Hf O Hf O O Hf O O O O O O O O O Hf Hf Hf Hf Hf Hf Hf O Hf O O O O O Hf Hf Hf Hf O O O Hf O O O Hf O O O Hf O O O O O Hf Hf O O O O Hf O Hf O O Al P P O O O O O P O O O P O O Al O O O P P O O O O O", "tags": "00101001100001000111111100000101000011100011011011010110011001000110111021122122111211212121211222121211122111121121221122221122221212211212122111111111111111111111111111", "positions_angstrom": [[4.132, 8.754, 6.0], [2.688, 8.373, 5.298], [0.01, 9.962, 12.148], [7.721, 10.191, 6.361], [9.001, 9.505, 11.728], [3.812, 10.216, 6.607], [1.936, 1.716, 6.118], [5.448, 1.258, 9.66], [4.203, 3.264, 10.584], [5.612, 3.394, 6.711], [0.353, 2.418, 8.208], [10.269, 0.332, 6.714], [8.254, 7.881, 8.535], [9.849, 3.054, 10.262], [8.756, 3.938, 7.97], [3.432, 5.638, 8.418], [9.342, 2.672, 8.801], [1.655, 3.078, 11.85], [1.959, 6.831, 12.659], [7.042, 3.061, 10.586], [4.274, 8.947, 10.24], [3.912, 4.405, 12.788], [9.146, 3.022, 12.493], [1.292, 6.566, 10.08], [0.407, 1.832, 6.669], [3.043, 1.366, 8.387], [9.001, 9.326, 8.518], [4.945, 4.82, 6.288], [0.233, 7.231, 5.619], [0.997, 8.912, 11.398], [9.237, 6.753, 6.058], [3.535, 7.574, 10.086], [8.638, 3.799, 6.343], [2.546, 6.866, 9.043], [3.883, 5.871, 6.863], [1.753, 7.31, 6.145], [0.908, 7.278, 11.521], [7.548, 2.979, 12.171], [4.671, 9.564, 8.796], [9.83, 2.774, 5.842], [2.514, 5.866, 5.968], [5.71, 3.415, 8.316], [1.592, 5.012, 14.574], [3.313, 3.029, 11.957], [7.04, 8.724, 6.142], [6.802, 4.367, 12.696], [3.423, 10.304, 10.665], [8.46, 1.379, 8.323], [5.617, 2.843, 9.819], [0.228, 0.97, 11.649], [4.424, 7.41, 6.888], [8.502, 7.969, 11.596], [5.634, 8.903, 5.337], [5.446, 4.3, 13.527], [0.018, 2.562, 11.652], [9.16, 6.843, 7.681], [8.917, 5.226, 5.63], [4.072, 0.514, 9.327], [7.999, 7.533, 10.098], [3.354, 1.25, 6.819], [6.888, 8.104, 7.663], [9.804, 7.017, 11.905], [7.098, 3.296, 6.046], [4.581, 2.198, 6.307], [8.854, 0.055, 7.473], [4.0, 1.759, 12.736], [6.744, 1.723, 12.823], [1.863, 7.658, 7.765], [7.217, 7.939, 12.687], [4.746, 7.662, 13.277], [5.354, 1.289, 13.634], [8.114, 7.74, 5.395], [8.73, 1.391, 24.396], [6.323, 1.591, 19.023], [7.658, 4.822, 20.824], [5.921, 1.389, 24.446], [8.731, 4.894, 24.393], [7.636, 8.231, 20.8], [0.991, 3.14, 22.634], [3.486, 8.39, 24.397], [5.55, 6.395, 19.861], [-0.006, 2.979, 18.614], [3.204, 6.176, 14.038], [10.025, 10.138, 24.022], [7.714, 3.137, 18.654], [3.541, 2.946, 20.308], [3.481, 1.396, 24.392], [9.574, 0.17, 18.086], [7.358, 1.391, 22.923], [4.594, 1.151, 19.922], [3.522, 6.639, 22.437], [1.801, 10.114, 18.834], [8.737, 8.392, 24.396], [5.498, 0.224, 17.511], [3.297, 6.577, 18.338], [3.478, 4.894, 24.397], [5.92, 4.889, 24.447], [3.516, 3.147, 22.437], [6.697, 4.897, 19.124], [4.775, 6.64, 24.022], [6.566, 8.268, 19.032], [2.11, 4.892, 22.921], [9.098, 3.006, 20.252], [9.258, 6.682, 20.34], [3.718, 6.873, 20.336], [6.241, 3.141, 22.633], [10.028, 6.64, 24.018], [0.292, 9.816, 13.755], [7.075, 10.226, 19.332], [7.483, 1.606, 20.781], [0.084, 8.476, 17.5], [8.767, 3.139, 22.439], [1.129, 4.693, 19.02], [1.181, 1.51, 17.694], [7.358, 4.891, 22.922], [3.245, 10.183, 20.263], [8.77, 10.139, 22.438], [0.672, 4.891, 24.444], [7.973, 6.491, 18.81], [8.847, 10.28, 20.343], [0.671, 1.389, 24.45], [5.927, 8.392, 24.448], [6.244, 10.14, 22.63], [4.77, 3.141, 24.02], [5.329, 3.504, 19.65], [0.646, 6.682, 19.302], [6.246, 6.642, 22.636], [4.778, 10.139, 24.021], [0.994, 10.141, 22.634], [3.521, 10.137, 22.439], [10.044, 8.667, 20.225], [8.771, 6.642, 22.436], [5.19, 5.298, 17.254], [2.113, 8.392, 22.922], [2.107, 1.391, 22.923], [2.317, 1.408, 20.889], [2.632, 4.925, 20.589], [0.997, 6.642, 22.628], [10.026, 1.297, 20.569], [10.021, 3.139, 24.023], [8.046, 8.707, 17.576], [7.363, 8.391, 22.924], [0.678, 8.389, 24.445], [2.246, 8.34, 20.702], [4.92, 3.984, 16.037], [9.368, 9.352, 17.267], [4.338, 6.659, 17.199], [5.326, 2.517, 16.974], [5.347, 7.759, 17.368], [5.693, 10.032, 13.216], [4.668, 8.721, 19.923], [0.84, 0.364, 15.979], [10.22, 0.192, 14.968], [2.451, 3.041, 18.656], [3.184, 1.126, 16.922], [1.232, 5.153, 17.034], [5.772, 8.604, 12.698], [9.468, 1.338, 14.461], [4.901, 0.733, 15.133], [0.933, 8.473, 19.129], [9.242, 9.648, 15.707], [5.183, 5.368, 14.673], [5.418, 2.97, 14.451], [1.705, 4.229, 15.917], [4.65, 1.11, 16.63], [-0.339, 4.761, 20.459], [5.574, 8.71, 11.149], [3.224, 3.982, 15.962], [3.514, 6.848, 15.911], [1.03, 2.884, 16.035]]}, "run_times": ["melt and quench of 2 cells with the learned potential PET-MAD, 64 runs (170 atoms): 2,314 to 6,516 s each on 4 vCPUs (AMD EPYC, Intel Xeon).", "r²SCAN relaxation, 128 runs (170 atoms): 113 to 1,440 s each on 16 vCPUs (AMD EPYC, Intel Xeon).", "HSE06 single point, 3 runs (170 atoms): 576 to 967 s each on 16 vCPUs (AMD EPYC, Intel Xeon)."]}